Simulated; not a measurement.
{"formula": "KPuI6", "space_group": "R-3", "property": "relaxed structure and formation energy", "method": {"name": "r²SCAN+rVV10", "program": "dft", "known_error": "On compounds of Pa to Cm in our tests, with or without rVV10, it missed over 50 measured formation enthalpies by 0.07 to 0.08 eV per atom and 147 volumes by 2.2% on average."}, "notes": ["A learned potential took the relaxation's first steps, and DFT finished it. No distortion of lower symmetry was looked for, except any that an order of spins or orbitals brings, so the crystal may be unstable against one.", "The values with spin–orbit coupling rest on a further run, with no atom moved and the spins started along c. All the others leave it out. With Pa to Cm we haven't tested the coupling's effect on the formation energy against measurement, and it can differ much between functionals and between programs.", "The hull is built from a list of measured and predicted phases of these elements, in the same method. Most of those were relaxed by a learned potential and then loosely by DFT, which in a few left the potential's cell as it was.", "In our tests the cohesive energies of Th to Cm missed by up to 1 eV per atom.", "The density takes Pu's mass number as 244.", "The formation energy is relative to bcc K, distorted δ-Pu (not its usual form, antiferromagnetic in r²SCAN+rVV10, unlike the real metal) and solid I₂.", "Our list of phases has no other structure of this formula, so none was compared.", "A partly filled 5f shell has several states in r²SCAN, and a calculation can end in one that is up to 0.1 eV per atom above the lowest, with another gap and another ranking of the magnetic orders.", "The moments on plutonium are the spins alone, without the orbital moment, which opposes the spin and is usually as large or larger. The real moments on plutonium, and their order, may be quite different, or they may vanish.", "Plutonium has no stable isotope, so this crystal is radioactive.", "Its gap is called direct or indirect in the zone of the magnetic cell, which is twice as large as the crystal's primitive cell and folds its bands. r²SCAN puts the filled 5f levels of plutonium too high and the empty ones too low, so the real gap may be much wider than r²SCAN's, as it was by 1.5 to 2 eV in our tests of three dioxides.", "r²SCAN+rVV10 can choose the wrong magnetic order, or give one to a crystal that really has none."], "caution": "Some of these results are doubtful; see the notes after them.", "structure": {"cell": {"a": 7.657, "c": 21.152}, "sites": [["K", "3a", 0, 0, 0], ["Pu", "3b", 0, 0, 0.5], ["I", "18f", -0.0061, 0.3828, 0.0876]], "relaxed_in": "r²SCAN+rVV10", "before_relaxation": {"source": "a calculated one from the Alexandria database", "space_group": "R-3", "cell": {"a": 7.984, "c": 21.39}, "sites": [["K", "3a", 0, 0, 0], ["Pu", "3b", 0, 0, 0.5], ["I", "18f", 0.0063, 0.3955, 0.0874]]}}, "values": {"formation_energy_eV_per_atom": -1.007, "energy_above_hull_meV_per_atom": 140, "cohesive_energy_eV_per_atom": 2.67, "band_gap_eV": 0.4, "gap_is_direct": true, "least_direct_gap_eV": 0.4, "density_g_per_cm3": 4.85, "volume_Å3_per_atom": 44.74, "magnetic_order": "antiferromagnetic", "kind_of_order_is_decided_in_this_method": true, "net_moment_μB_per_formula_unit": 0.0, "formation_energy_with_spin_orbit_eV_per_atom": -1.035, "band_gap_with_spin_orbit_eV": 0.35, "dimensions_of_bonding": 3, "is_polar": false, "nearest_neighbours_Å": {"Pu–I": 2.94, "K–I": 3.49}, "neighbours": {"K": "6 I at 3.49 Å [KI₆ octahedron, angles 86 to 94°]", "Pu": "6 I at 2.94 Å [PuI₆ octahedron]", "I": "1 Pu at 2.94 Å and 1 K at 3.49 Å"}, "lowest_mixture_of_other_formulas": [{"formula": "K2PuI5", "space_group": "Pnma", "share_of_atoms": 0.5, "formation_energy_eV_per_atom": -1.586, "structure_is_by_analogy": true}, {"formula": "PuI3", "space_group": "Cmcm", "share_of_atoms": 0.25, "formation_energy_eV_per_atom": -1.414, "structure_is_from": "the Materials Project"}, {"formula": "I2", "share_of_atoms": 0.25}], "energy_above_that_mixture_meV_per_atom": 140}, "notes_on_the_results": {"notes": ["In its magnetic order, a distortion strains the crystal by up to 0.4% and shifts atoms by up to 0.01 Å, which is averaged out in the structure that is given.", "Spin–orbit coupling changes the gap by at most a third, and on average narrows the direct gaps by under a third of the least one, so the bands are taken not to be inverted by it."]}, "run_times": {"relaxation_and_ground_state": ["The learned potential PET-OMat, first guess at the structure, which DFT may not use (8 atoms): 13 s on 4 vCPUs (Intel Xeon).", "r²SCAN+rVV10 single point, 3 runs (8 atoms, spin-polarised): from 2.6 min (50 k-points, light settings) to 4.8 min (4×4×4 k-mesh, light settings) on 4 vCPUs (Intel Xeon), summing to 11 min.", "r²SCAN+rVV10 single point, 5 runs (spin-polarised): from 22 s (16 atoms, 25 k-points, light settings) to 33 min (16 atoms, 60 k-points) on 16 vCPUs, summing to 43 min.", "r²SCAN+rVV10 relaxation, 5 runs (spin-polarised): from 2.5 min (8 atoms, 5×5×5 k-mesh, 2 steps) to 19 min (16 atoms, 32 k-points, 9 steps) on 16 vCPUs (Intel Xeon), summing to 39 min.", "r²SCAN+rVV10 relaxation, 2 runs (16 atoms, spin-polarised): 12 min (60 k-points, 2 steps) and 45 min (32 k-points, 9 steps) on 32 vCPUs (Intel Xeon).", "r²SCAN+rVV10 single point with band energies, 2 runs (16 atoms, 64 k-points, spin-polarised): 14 min (bands at 67 k-points) and 14 min (bands at 133 k-points) on 32 vCPUs (Intel Xeon).", "r²SCAN+rVV10 single point with band energies (16 atoms, 18 k-points, bands at 13 k-points, spin-polarised): 6.0 min on 16 vCPUs (Intel Xeon).", "r²SCAN+rVV10 single point with band energies, with its SCF unconverged (16 atoms, 64 k-points, bands at 67 k-points, spin-polarised): 7.0 min on 16 vCPUs (Intel Xeon).", "r²SCAN+rVV10+SOC single point with band energies, 2 runs (16 atoms, 18 k-points): 12 min (bands at 13 k-points) and 2.0 h (with a search for the band edges over many further k-points) on 16 vCPUs (Intel Xeon).", "Together these used 107 vCPU-hours."]}}